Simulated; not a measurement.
{"kind": "a ferroelectric domain wall in a random alloy", "material": "PbTi₀.₉₁₇Zr₀.₀₈₃O₃", "phase": "the tetragonal perovskite (P4mm), whose non-polar parent is cubic", "condition": "on its own relaxed lattice", "wall": "180° wall on (100)", "method": "Plane-wave PAW DFT at 0 K, with no applied field and no zero-point energy, in the DFT code, whose builds are named with the runs below. The main method is r²SCAN+rVV10, on whose forces the structures were relaxed. The periodic cell has 180 sites and two walls, and is 35 Å long. It holds one random arrangement (number 3), with the guests spread evenly over the planes, and its lattice is the single domain's, relaxed in the host's shape. The wall's energy is the mean of four walls, from two cells in which the domains have changed places, so that the alloy's local preference for either domain cancels. One wall was then put at four places, 3.9 Å apart, which climbing elastic bands join, with the wall held flat, so that all the rows of atoms in one plane reverse together. A wall that moves row by row meets lower barriers. The learned potential PET-MAD proposed starts and steps. It relaxed 6 shaken copies of each single domain, 11 of each place of the wall and several starting paths for each band, and DFT tried the lowest. A copy of a single domain in which a row had reversed wasn't counted, though in a rich alloy one can be lower. The values in r²SCAN, PBEsol, LDA and HSE06 are single points on the main method's structures, which tend to agree better than separate relaxations would. In one test such points' barriers in the LDA and HSE06 changed by 15 mJ/m² with the cell's length, or about a fifth of a typical 180° wall's. The DFT code's energies are on a shifted 3×3×1 k-mesh, where the relaxations and the images of the bands had 2×2×1, at a cutoff of 540 eV (510 in HSE06). Its search for lower electronic states was on for each of those points, which were closed shells, without spin.", "numerical_checks": "One arrangement in a small cell is only a sample. Along one series of AlScN the wall's energy strayed from a smooth trend by up to about 20%. Barriers hold only for the cell that is named, since in AlN eight lone defects' effects on one changed by 100% of their mean size, on average, in a cell of twice the area.", "series": ["The 180° wall on (100), in PbTiO₃ alloyed with Zr, in arrangement 3, changing the share of its Ti that is replaced", "The 180° wall on (100), in PbTiO₃ with about 8% of its Ti replaced, in arrangement 3, changing the guests"], "lab_check": "No measured barrier or binding energy was found, nor any directly measured wall energy, so those are unchecked. The check on walls' widths was missed. In the main method PbTiO₃'s 90° wall has a width 2ξ of 3.5 Å, against 10 to 15 Å imaged at room temperature (65 to 77% less), and its energy of 70 mJ/m² is 40% above an estimate from those images (both as quoted in arXiv:cond-mat/0109257). Its 180° wall on SrTiO₃'s lattice goes from −90% to +90% in 1.4 cells, against 2 to 3 (arXiv:2209.01912). BaTiO₃'s 90° wall couldn't be compared, since its unstrained tetragonal phase is unstable at 0 K. PbTiO₃'s c/a is 1.086 in the main method and 1.167 in plain r²SCAN, against 1.064 at room temperature (2 and 10% more; doi:10.1107/S2052520616005114). Fe paired with an oxygen vacancy pins walls more than Nb does, as the hardening of PZT suggests (PMC5458888).", "doubts": ["Some of these results are doubtful; see the notes after them."], "wall_energy_mJ_per_m2": {"r²SCAN+rVV10": 206, "r²SCAN": 209, "PBEsol": 190, "LDA": 212, "HSE06": 225}, "mean_barrier_of_the_three_steps_in_both_directions_mJ_per_m2": {"r²SCAN+rVV10": 107, "r²SCAN": 110, "PBEsol": 106, "LDA": 115, "HSE06": 129}, "agreement": "The methods agree on the sign of the wall's energy, and span 16% of the largest value. The methods agree on the sign of the mean barrier to one step of the wall, and span 18% of the largest value.", "frame": "The wall lies in the xy plane, with the domain A above it and B below, and a step moves it upwards, so that B grows. From the non-polar parent, A's cations are shifted against its anions towards +x, and B's towards −x, and at a 90° wall both towards +z as well. A row is a line of atoms along x.", "steps": [{"band": 1, "cations_in_the_rows_that_reverse": {"Ti": 4, "Pb": 4}, "barrier_upwards_and_downwards_eV": {"r²SCAN+rVV10": [0.478, 0.479], "r²SCAN": [0.494, 0.495], "PBEsol": [0.477, 0.478], "LDA": [0.519, 0.521], "HSE06": [0.592, 0.594]}}, {"band": 2, "cations_in_the_rows_that_reverse": {"Ti": 4, "Pb": 4}, "barrier_upwards_and_downwards_eV": {"r²SCAN+rVV10": [0.427, 0.536], "r²SCAN": [0.438, 0.552], "PBEsol": [0.427, 0.524], "LDA": [0.438, 0.568], "HSE06": [0.512, 0.638]}}, {"band": 3, "cations_in_the_rows_that_reverse": {"Pb": 2, "Zr": 1, "Ti": 3}, "barrier_upwards_and_downwards_eV": {"r²SCAN+rVV10": [0.352, 0.348], "r²SCAN": [0.365, 0.359], "PBEsol": [0.35, 0.348], "LDA": [0.385, 0.379], "HSE06": [0.42, 0.418]}}], "in_r²SCAN+rVV10": {"lattice_Å": {"a": 3.899, "c": 4.195}, "shift_between_the_domains_as_a_share_of_the_pure_host's": 0.973, "wall's_area_in_the_cell_Å2": 65.4, "pure_host's_wall_energy_mJ_per_m2": 222, "bonds_and_charges": {"about": "An ion's neighbours are the counter-ions within 1.27 times the mean of its three shortest bonds.", "in_a_single_domain": {"Pb": {"ions_by_number_of_neighbours": {"8": 30, "9": 6}, "shortest_mean_longest_bond_Å": [2.476, 2.665, 3.195], "least_and_most_Bader_charge": [1.41, 1.43]}, "O": {"least_and_most_Bader_charge": [-1.32, -1.18]}, "Ti": {"ions_by_number_of_neighbours": {"5": 26, "6": 7}, "shortest_mean_longest_bond_Å": [1.754, 1.949, 2.408], "least_and_most_Bader_charge": [2.29, 2.32]}, "Zr": {"ions_by_number_of_neighbours": {"6": 3}, "shortest_mean_longest_bond_Å": [1.957, 2.103, 2.393], "least_and_most_Bader_charge": [2.63, 2.63]}}, "within_2.9_Å_of_the_walls": {"Pb": {"ions_by_number_of_neighbours": {"12": 8}, "shortest_mean_longest_bond_Å": [2.569, 2.831, 3.233], "least_and_most_Bader_charge": [1.43, 1.44]}, "O": {"least_and_most_Bader_charge": [-1.32, -1.2]}, "Ti": {"ions_by_number_of_neighbours": {"5": 7, "6": 8}, "shortest_mean_longest_bond_Å": [1.776, 1.972, 2.417], "least_and_most_Bader_charge": [2.3, 2.34]}, "Zr": {"ions_by_number_of_neighbours": {"6": 1}, "shortest_mean_longest_bond_Å": [2.027, 2.096, 2.31], "least_and_most_Bader_charge": [2.64, 2.64]}}}}, "gap_on_the_k-mesh,_which_misses_Γ,_in_a_single_domain_and_with_the_walls_eV": {"r²SCAN+rVV10": [2.42, 2.43], "HSE06": [3.33, 3.32]}, "structure_in_r²SCAN+rVV10": {"about": "The atoms within 2.9 Å of the plane where the domains were joined, in Å.", "cell": [[8.39, 0.0, 0.0], [0.0, 7.799, 0.0], [0.031, 0.0, 35.104]], "atoms": ["Ti 1.889 5.868 -1.931", "O 0.100 5.866 -1.896", "O 2.214 0.019 -1.945", "Ti 1.887 1.969 -1.927", "O 0.100 1.967 -1.902", "O 2.215 3.917 -1.945", "Ti 6.083 5.870 -1.925", "O 4.297 5.867 -1.920", "O 6.414 0.018 -1.949", "Ti 6.089 1.970 -1.925", "O 4.303 1.968 -1.912", "O 6.415 3.915 -1.948", "Pb -0.198 0.021 -0.021", "O 2.158 5.866 -0.029", "Pb -0.200 3.930 -0.023", "O 2.161 1.967 -0.020", "Pb 3.973 0.026 -0.033", "O 6.320 5.864 -0.017", "Pb 3.972 3.920 -0.034", "O 6.334 1.965 -0.011", "Ti 2.244 5.869 1.921", "O -0.161 5.866 1.885", "O 1.973 0.025 1.910", "Ti 2.258 1.970 1.950", "O -0.165 1.966 1.938", "O 1.974 3.911 1.911", "Ti 6.425 5.870 1.933", "O 4.050 5.868 1.934", "O 6.174 0.019 1.951", "Ti 6.413 1.971 1.931", "O 4.060 1.967 1.935", "O 6.174 3.915 1.950"]}, "notes_on_the_results": {"doubts": ["As those two cells relaxed, 2 of their 72 rows moved by over a third of a reversal, so the walls aren't all flat."]}, "run_times": ["r²SCAN+rVV10 relaxation of the unit cell, with starts or steps proposed by the learned potential PET-MAD, and its Berry phases (5 atoms): 31 s on 8 vCPUs (AMD EPYC).", "r²SCAN+rVV10 relaxations and elastic bands of a clean wall in the DFT code, with starts or steps proposed by the learned potential PET-MAD (45 atoms): 1,004 s on 8 vCPUs (AMD EPYC).", "r²SCAN+rVV10 single points, with a search for lower electronic states (45 atoms): 272 s on 8 vCPUs (AMD EPYC).", "r²SCAN+rVV10 relaxations of the alloy's two single domains, in the DFT code, with starts or steps proposed by the learned potential PET-MAD (180 atoms): 621 s on 16 vCPUs (AMD EPYC).", "r²SCAN+rVV10 relaxations of the alloy with the wall at one place, in the DFT code, with starts or steps proposed by the learned potential PET-MAD, 5 runs (180 atoms): 286 to 1,384 s each on 16 vCPUs (AMD EPYC, Intel Xeon).", "r²SCAN+rVV10 elastic bands of one step of the wall, in the DFT code, with starts or steps proposed by the learned potential PET-MAD, 3 runs (180 atoms): 1,462 to 4,333 s each on 16 vCPUs (Intel Xeon).", "r²SCAN+rVV10 single points, with a search for lower electronic states (180 atoms): 4,363 s on 16 vCPUs (AMD EPYC 9755).", "r²SCAN single points, with a search for lower electronic states (180 atoms): 3,921 s on 16 vCPUs (AMD EPYC 9755).", "PBEsol single points, with a search for lower electronic states (180 atoms): 1,358 s on 16 vCPUs (AMD EPYC 9755).", "LDA single points, with a search for lower electronic states (180 atoms): 1,458 s on 16 vCPUs (AMD EPYC 9755).", "HSE06 single points, with a search for lower electronic states (180 atoms): 482 s on one H100."]}